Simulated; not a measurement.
{"formula": "AcCrO4Cl", "space_group": "C2/m", "property": "band gap", "method": {"name": "HSE06, without phonons or spin–orbit coupling, but for the values that name the coupling", "program": "dft", "known_error": "We have no test on chromates, and in our tests on 35 oxides of other early transition metals with wide gaps, HSE06 lay 1.0 eV above the measured edge of absorption on average."}, "notes": ["The chromate ion also absorbs light below this gap, by an excitation within the ion, so the gap is no edge of absorption.", "HSE06's band edges were sought on its k-mesh, at points where the ground state's bands lie at or near their edges, and where its own levels pointed to a narrower gap. So a place that symmetry doesn't fix is usually taken from those bands, and is only rough.", "The change that spin–orbit coupling makes to the gap is from HSE06 made self-consistent with it.", "Coordinates of k are in the reciprocal axes of the conventional cell."], "values": {"band_gap_eV": 3.06, "gap_type": "indirect", "valence_top_at": "Γ", "conduction_bottom_at": "zone-boundary point k = (0, 0, 0.5)", "least_direct_gap_eV": 3.26, "least_direct_gap_at": "near k = (0.29, 0.26, 0.01)", "band_gap_with_spin_orbit_eV": 3.04, "least_direct_gap_with_spin_orbit_eV": 3.25}, "structure": {"cell": {"a": 10.525, "b": 7.62, "c": 6.998, "beta": 103.6}, "sites": [["Cr", "4i", 0.1358, 0, 0.258], ["Ac", "4i", 0.2729, 0, 0.8627], ["Cl", "4i", 0.4732, 0, 0.2384], ["O", "4i", 0.02, 0, 0.7604], ["O", "4i", 0.212, 0, 0.4876], ["O", "8j", 0.179, 0.1713, 0.1395]], "relaxed_in": "r²SCAN", "starting_structure": "a calculated one from the Alexandria database"}, "ground_state": {"method": "r²SCAN", "program": "dft", "energy_above_hull_meV_per_atom": 0, "band_gap_eV": 2.16, "band_gap_with_spin_orbit_eV": 2.15, "magnetic_order": "none"}, "run_times": {"this_property": ["HSE06 single point with band energies (14 atoms, 45 k-points, bands at 6 k-points): 42 s on 32 vCPUs (Intel Xeon).", "HSE06 single point with band energies (14 atoms, 18 k-points, bands at 1 k-point): 15 s on 16 vCPUs (Intel Xeon).", "HSE06+SOC single point with band energies (14 atoms, 18 k-points, bands at 1 k-point): 9.6 min on 32 vCPUs (Intel Xeon).", "Together these used 5.6 vCPU-hours."]}}